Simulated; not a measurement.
{"formula": "CuSn(SO4)2", "space_group": "P-1", "property": "Mössbauer parameters", "of": {"nucleus": "119Sn"}, "method": {"name": "r²SCAN", "program": "dft", "known_error": "In our tests its isomer shifts missed 27 measured ones by 0.12 mm/s on average, and its splittings were typically a quarter off, and too large for tin(II)."}, "notes": ["The parameters are for atoms at rest. Velocities are for the γ ray of 23.87 keV. They are calculated without the U, on the structure and in the magnetic order that r²SCAN+U gave. The splitting has the sign of eQVzz, for the excited level's tabulated quadrupole moment Q of −132 mb (Stone, IAEA, INDC(NDS)-0833, 2021).", "The hyperfine field rests on the calculated magnetic order, leaves out its orbital and dipolar parts, and isn't given as a value. At Sb in Pd₂MnSb it was 15% too large (Phys. Rev. C 13, OSTI 7362589).", "The isomer shift is against CaSnO₃ or SnO₂, from the density at the nucleus by a straight line that is fitted to the measured shifts of 27 sites. How well it ranks similar crystals hasn't been tested.", "Spin–orbit coupling is left out, which can move the gradients at and beside Sn. In our tests it moved some heavy elements' by next to nothing, and Bi's in Bi₂Se₃ by over half.", "The gradients are those of the magnetic state, whose order, uneven filling of the orbitals or slight distortion can give a site a gradient or an asymmetry that the structure's symmetry forbids.", "Where the asymmetry is near 1, the signs and Vzz's axis say little.", "The remaining notes are on the crystal's structure and ground state.", "In our tests on ten oxides and oxychlorides of divalent Cu, the gap in r²SCAN with a U missed measured ones by 0.4 eV on average, and was from 1.0 too narrow to 0.4 too wide.", "r²SCAN+U can choose the wrong magnetic order, or give one to a crystal that really has none.", "With a U, an order of the d orbitals can distort a crystal far more than it really does."], "caution": "The crystal's structure or ground state is in some doubt; see the notes after the results.", "values": {"sites": {"Sn": {"isomer_shift_mm_per_s": 4.67, "quadrupole_splitting_mm_per_s": 0.31, "Vzz_1e21_V_per_m2": -3.39, "asymmetry": 0.85, "Vzz_axis": "at 26° to its shortest bond (to O)", "contact_hyperfine_field_T": null}}}, "structure": {"cell": {"a": 4.696, "b": 4.789, "c": 7.601, "alpha": 75.73, "beta": 72.37, "gamma": 61.59}, "sites": [["Cu", "1a", 0, 0, 0], ["Sn", "1h", 0.5, 0.5, 0.5], ["S", "2i", 0.2736, 0.2411, 0.2388], ["O", "2i", 0.0019, 0.2545, 0.1705], ["O", "2i", 0.1933, 0.1714, 0.4456], ["O", "2i", 0.291, 0.5495, 0.1916], ["O", "2i", 0.4044, 0.0243, 0.8317]], "relaxed_in": "r²SCAN+U (U = 3 eV on Cu)", "starting_structure": "a calculated one from the Alexandria database"}, "ground_state": {"method": "r²SCAN+U", "program": "dft", "energy_above_hull_meV_per_atom": 81, "magnetic_order": "antiferromagnetic"}, "notes_on_the_results": {"notes": ["At Sn the calculation gives a contact hyperfine field of size 1.5 T.", "By Löwdin's projections, Sn's valence shell holds 1.98 s and 0.92 p electrons, of which the p orbital along the axis of Vzz holds 0.33 electrons, and the two across it 0.30 each on average. These counts move charge from anions to cations, so they compare only between sites with like neighbours, and to about 0.03 electron. In our tests an imbalance of under 0.2 electron followed the gradient poorly. In a few test crystals an s electron was worth about +3.6 mm/s of shift, and a p electron −0.4.", "The remaining notes are on the crystal's structure and ground state.", "The crystal's relaxation began in space group R-3 with 12 atoms in the primitive cell, and didn't keep that symmetry.", "The electrons with a U may settle in several states, and this is the lowest that a search found in this cell."]}, "run_times": {"this_property": ["r²SCAN single point, 3 runs (24 atoms, spin-polarised): from 21 s (36 k-points) to 54 s (140 k-points) on 16 vCPUs (AMD EPYC), summing to 2.0 min.", "r²SCAN single point with electric field gradients (24 atoms, 140 k-points, spin-polarised): 41 s on 16 vCPUs (AMD EPYC).", "Together these used 43 vCPU-minutes."]}}